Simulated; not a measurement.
{"formula": "InGa7O12", "space_group": "P-1", "property": "point defect", "of": {"defect": "Mg on In's site"}, "method": {"name": "r²SCAN supercell at one k-point, searched from several starting structures in PBEsol, relaxed in VASP, given its energies by single points in our DFT code, corrected for its size, and set against HSE06's band edges", "program": "VASP 6.6.1 for the supercells' structures, with our DFT code for their energies, our DFT code for the band edges and the permittivity, and pydefect 0.10.1 for the correction", "known_error": "Twenty-four acceptors' levels were 0.26 eV from measured ones on average, and mostly too deep, and localised holes were up to 0.8 eV too deep; formation energies were 0.5 eV off for Schottky and Frenkel pairs, nearly all in halides, and a like calculation of neutral oxygen vacancies was 0.8 eV off. All those tests but the oxygen vacancies' had VASP's energies for the supercells, and not our DFT code's. The cells weren't relaxed again in our DFT code, which would usually change the energies only slightly. A capture's relaxation and emission peak are more sensitive to that."}, "notes": ["Charges from +1 to −1 were calculated, in a supercell of 120 atoms whose images lie 9.9 Å apart. There, at one mean-value k-point, away from Γ, VASP relaxed six defect structures with PBEsol, and then, with r²SCAN, the best at each charge that the defect held. A relaxation stops, often at its first step in the second functional, once it is predicted to gain under 4 meV more in the first or 8 meV in the second, and that gain is counted. One that runs out of steps may have up to 50 meV left. The size correction (after Kumagai and Oba) uses a static permittivity of 9.9 to 12.3 by axis.", "The remaining notes are on the crystal's structure and ground state.", "The gap in r²SCAN is typically 20 to 30% too narrow, by our tests."], "caution": "Some of these results are doubtful; see the notes after them.", "values": {"host_band_gap_eV": 3.94, "stable_charges": [0, -1], "further_charges_may_be_stable": true, "transition_levels": [{"charges": "0/-1", "above_valence_band_eV": 1.34, "below_conduction_band_eV": 2.6, "kind": "hole localised at the defect"}], "formation_energy_with_fermi_level_at_valence_band_top_eV": {"0": 1.73, "-1": 3.07}, "formation_energy_with_fermi_level_in_mid_gap_eV": 1.11, "growth_for_these_energies": {"favours_the_defect": "most", "chemical_potentials_from_elements_at_0_K_eV": {"Mg": -5.21, "In": -2.99}, "in_equilibrium_with": ["the phases into which the crystal would decompose, in its place", "O₂ gas at 1000 K and 1 bar", "solid Ga₂O₃ from the Materials Project", "solid MgGa₂O₄ from OQMD"]}, "unpaired_electrons": {"0": 1, "-1": 0}, "capture_of_a_carrier": {"charge_before": 0, "captures": "electron", "zero_phonon_line_eV": 2.6, "relaxation_energy_eV": 1.12, "mean_phonon_energy_meV": 56, "huang_rhys_factor": 20.1, "classical_barrier_to_nonradiative_capture_eV": 0.49, "emission_peak_if_radiative_eV": 1.47, "emission_width_at_300_K_eV": 0.66}}, "structure": {"cell": {"a": 7.648, "b": 7.747, "c": 8.508, "alpha": 72.23, "beta": 75.52, "gamma": 67.08}, "sites": [["In", "2i", 0.0227, 0.2895, 0.2882], ["Ga", "2i", 0.0923, 0.0959, 0.7071], ["Ga", "2i", 0.1645, 0.6662, 0.0469], ["Ga", "2i", 0.2274, 0.4593, 0.4589], ["Ga", "2i", 0.2801, 0.0402, 0.0355], ["Ga", "2i", 0.3498, 0.8414, 0.4509], ["Ga", "2i", 0.4175, 0.4071, 0.7948], ["Ga", "2i", 0.4774, 0.2107, 0.2099], ["O", "2i", 0.0352, 0.3173, 0.536], ["O", "2i", 0.0561, 0.2724, 0.0384], ["O", "2i", 0.1259, 0.8711, 0.1334], ["O", "2i", 0.1369, 0.8988, 0.6093], ["O", "2i", 0.2163, 0.4606, 0.6877], ["O", "2i", 0.2259, 0.4456, 0.2201], ["O", "2i", 0.3023, 0.0197, 0.8104], ["O", "2i", 0.3021, 0.0537, 0.2687], ["O", "2i", 0.3708, 0.6182, 0.8786], ["O", "2i", 0.3724, 0.6361, 0.3702], ["O", "2i", 0.4452, 0.2248, 0.4411], ["O", "2i", 0.4649, 0.1912, 0.973]], "relaxed_in": "r²SCAN", "starting_structure": "an ordered model of a disordered alloy, made by putting other elements into a structure from the Materials Project or the Crystallography Open Database and relaxing it with the learned potential PET-OMat"}, "ground_state": {"method": "r²SCAN", "program": "our DFT code", "energy_above_hull_meV_per_atom": 7, "magnetic_order": "none"}, "notes_on_the_results": {"notes": ["Aligned by the mean electrostatic potential, HSE06's valence-band top lies 0.85 eV below r²SCAN's, and its conduction-band bottom 0.31 eV above r²SCAN's, whose gap is 2.78 eV with the supercell's settings. Unless it is said below, a deep level stays put while those edges move, so its depth changes by that edge's shift.", "The formation energies and levels are from single points in our DFT code with r²SCAN, at the same k-point, on the structures that VASP relaxed: the perfect cell's and the defect's at charges of +1, 0 and −1, and also as the trapped hole distorts it. The elements' energies are our DFT code's too, as the chemical potentials are. The structures, the spins, the orbitals that decide which states count and the relaxation that follows a capture are VASP's. So are r²SCAN's own gap and band edges above, and the energy by which the perfect crystal traps a carrier, which therefore compares only roughly with the energies here.", "At the level (0/−1) the hole is localised on a single O (one with 2 Ga and 1 Mg neighbours). Its energy is taken from the orbital that it empties, in the distorted cell with that orbital filled, since r²SCAN would spread it out, and moves with the valence-band top from r²SCAN to HSE06. It isn't known whether the defect can turn positive, since no starting structure put a second hole into the first one's distortion.", "At a charge of −1, it has 6 O at 2.03 to 2.16 Å, where In had 6 O at 2.10 to 2.21 Å. At a charge of 0 the defect has the localised hole. 80% of its orbital is on one O. The O's 2 bonds to Ga, of 1.81 to 1.90 Å, lengthen by between 0.10 and 0.14 Å, and its bond to Mg, of 2.03 Å, lengthens by 0.11 Å.", "These energies put the crystal 7 meV per atom above its competing phases of other formulas, which is within the functional's error, so it is taken as level with them, which narrows the chemical potentials' range or fixes them.", "At a charge of 0 the defect can capture an electron from the conduction-band bottom, which frees 2.60 eV. The atoms then move, by 2.3 amu^½ Å in mass-weighted distance, and give 1.12 eV to phonons, so the emission peaks at 1.47 eV. Of that relaxation, 0.30 eV is the correction for the cell's size, mostly for the ions' polarisation beyond it. The motion and its forces are only those within the cell. By the forces that set off that motion, the phonons' mean energy is 56 meV, and so the Huang–Rhys factor is 20. That makes the band 0.59 eV wide at half its height in the cold, and 0.66 eV at 300 K. The two states' parabolas cross 0.49 eV up, which is the classical barrier to capture without light. Any error in HSE06's gap passes into these energies. Stiff modes rule the phonons' mean energy, so the Huang–Rhys factor is a lower bound. In our tests in GaN, this method's emission peaks were 0.15 to 0.9 eV too low.", "By this method a hole also traps itself in the perfect crystal, by 0.78 eV, so no more than the rest of its depth binds it to the defect.", "O₂ is taken as no richer than at 1000 K and 1 bar, and all else is at 0 K. With the Fermi level less than 0.86 eV below the conduction-band bottom its energy is below zero, so it would form until it had pushed the Fermi level back.", "Only the nearest neighbours are listed, so longer bonds may be left out. HSE06 often makes so wide a gap too narrow, by a few tenths of an eV or, in the widest, by over 2 eV, so levels may lie further from one edge or both than is given, and one just inside the true gap may be missed. The edges' error also passes into the formation energies of charged states, and of those with a shallow or localised carrier."]}, "run_times": {"this_property": ["Our DFT code, r²SCAN single point, 6 runs: from 18 s (40 atoms, 3×3×3 k-mesh) to 3.8 min (120 atoms, 1 k-point, spin-polarised) on 4 vCPUs (Intel Xeon), summing to 11 min.", "Our DFT code, HSE06 single point (40 atoms, 3×3×3 k-mesh): 2.3 min on 32 vCPUs (AMD EPYC).", "Our DFT code, r²SCAN single point with band energies, 2 runs (40 atoms, 48 k-points): 41 s (bands at 4 k-points) and 84 s (bands at 13 k-points) on 4 vCPUs (Intel Xeon).", "Our DFT code, r²SCAN DFPT Γ-point phonons, permittivity and Born charges with their ground state (40 atoms, 48 k-points, further k-points of its own for the field's response): 7.9 min on 16 vCPUs (AMD EPYC).", "pydefect, finite-size charge corrections, 16 runs: 2 to 5 s each on 4 vCPUs, summing to 44 s.", "Its runs, timed or not, include those on the perfect crystal, and any on an element, but not those behind its hull of competing phases."]}}